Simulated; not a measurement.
{"formula": "Ba2Pa(SH)S4", "space_group": "Cmc2_1", "property": "band gap", "method": {"name": "HSE06, without phonons or spin–orbit coupling, but for the values that name the coupling", "program": "dft", "known_error": "In our three tests on gaps that end in an empty f level, HSE06 without spin–orbit coupling lay 0 to 1.1 eV above the measured optical gap."}, "notes": ["The change that spin–orbit coupling makes to the gap is from HSE06 made self-consistent with it.", "Coordinates of k are in the reciprocal axes of the conventional cell.", "The remaining notes are on the crystal's structure and ground state.", "Few compounds of Pa have been made, so a missing competing phase is likelier than usual."], "caution": "The crystal's structure or ground state is in some doubt; see the notes after the results.", "structure": {"cell": {"a": 4.21, "b": 17.196, "c": 12.63}, "sites": [["Ba", "4a", 0, 0.1176, 0], ["Ba", "4a", 0, 0.1231, 0.3495], ["Pa", "4a", 0, 0.1821, 0.6718], ["H", "4a", 0, 0.47, 0.3217], ["S", "4a", 0, 0.0388, 0.6678], ["S", "4a", 0, 0.3062, 0.033], ["S", "4a", 0, 0.3093, 0.3114], ["S", "4a", 0, 0.335, 0.6734], ["S", "4a", 0, 0.4976, 0.9195]], "relaxed_in": "r²SCAN+rVV10", "starting_structure": "a calculated one from the Alexandria database"}, "values": {"band_gap_eV": 2.4, "gap_type": "indirect", "valence_top_at": "Γ", "conduction_bottom_at": "zone-boundary point k = (0, 1, 0)", "least_direct_gap_eV": 2.49, "least_direct_gap_at": "zone-boundary point k = (0, 1, 0)", "band_gap_with_spin_orbit_eV": 2.35, "least_direct_gap_with_spin_orbit_eV": 2.44}, "ground_state": {"method": "r²SCAN+rVV10", "program": "dft", "energy_above_hull_meV_per_atom": 18, "band_gap_eV": 1.75, "band_gap_with_spin_orbit_eV": 1.5, "magnetic_order": "none"}, "notes_on_the_results": {"notes": ["The remaining notes are on the crystal's structure and ground state.", "The crystal's relaxation moved far from the starting structure."]}, "run_times": {"this_property": ["HSE06 single point with band energies, 2 runs (18 atoms): 46 s (10 k-points, bands at 2 k-points) and 2.2 min (24 k-points, bands at 5 k-points) on 16 vCPUs (AMD EPYC).", "HSE06+SOC single point with band energies (18 atoms, 10 k-points, bands at 2 k-points): 4.6 min on 32 vCPUs (AMD EPYC).", "Together these used 3.2 vCPU-hours."]}}